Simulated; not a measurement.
{"formula": "TiP2O7", "space_group": "P2_1/c", "property": "electric field gradients and quadrupole couplings", "method": {"name": "r²SCAN", "program": "dft", "known_error": "In our tests on 74 crystals, 83 quadrupole couplings of various elements lay typically 10% from the measured ones, and within 25% four times in five, though small ones can be far off."}, "notes": ["The gradients are for atoms at rest. Vzz is the tensor's principal value of largest size. A coupling is the size of eQVzz/h, for the isotope's tabulated quadrupole moment Q (Stone, IAEA, INDC(NDS)-0833, 2021). A site's number counts its element's sites in the structure's order.", "The remaining notes are on the crystal's structure and ground state.", "In a wide-gap oxide of Ti, V, Nb, Ta, Mo or W, the gap in r²SCAN is typically 0 to 15% below the measured edge of absorption, by our tests."], "values": {"sites": {"Ti": {"Vzz_1e21_V_per_m2": -1.04, "asymmetry": 0.77, "Vzz_axis": "at 46° to its shortest bond (to O)", "isotope": "49Ti", "quadrupole_coupling_size_MHz": 6.19, "highest_NQR_line_MHz": 1.24}, "P1": {"Vzz_1e21_V_per_m2": 4.99, "asymmetry": 0.39}, "P2": {"Vzz_1e21_V_per_m2": 4.77, "asymmetry": 0.16}, "O1": {"Vzz_1e21_V_per_m2": 9.33, "asymmetry": 0.15, "isotope": "17O", "quadrupole_coupling_size_MHz": 5.77, "highest_NQR_line_MHz": 1.72}, "O2": {"Vzz_1e21_V_per_m2": 8.92, "asymmetry": 0.23, "isotope": "17O", "quadrupole_coupling_size_MHz": 5.52, "highest_NQR_line_MHz": 1.64}, "O3": {"Vzz_1e21_V_per_m2": 9.48, "asymmetry": 0.29, "isotope": "17O", "quadrupole_coupling_size_MHz": 5.87, "highest_NQR_line_MHz": 1.73}, "O4": {"Vzz_1e21_V_per_m2": 9.54, "asymmetry": 0.09, "isotope": "17O", "quadrupole_coupling_size_MHz": 5.9, "highest_NQR_line_MHz": 1.77}, "O5": {"Vzz_1e21_V_per_m2": 9.96, "asymmetry": 0.05, "isotope": "17O", "quadrupole_coupling_size_MHz": 6.16, "highest_NQR_line_MHz": 1.85}, "O6": {"Vzz_1e21_V_per_m2": 13.5, "asymmetry": 0.36, "isotope": "17O", "quadrupole_coupling_size_MHz": 8.36, "highest_NQR_line_MHz": 2.45}, "O7": {"Vzz_1e21_V_per_m2": 9.33, "asymmetry": 0.26, "isotope": "17O", "quadrupole_coupling_size_MHz": 5.77, "highest_NQR_line_MHz": 1.71}}}, "structure": {"cell": {"a": 7.138, "b": 8.155, "c": 9.382, "beta": 109.55}, "sites": [["Ti", "4e", 0.2198, 0.0088, 0.2558], ["P", "4e", 0.18, 0.6973, 0.45], ["P", "4e", 0.4216, 0.2363, 0.5581], ["O", "4e", 0.0492, 0.5788, 0.334], ["O", "4e", 0.1418, 0.6263, 0.8957], ["O", "4e", 0.1666, 0.6724, 0.6057], ["O", "4e", 0.2916, 0.1834, 0.4012], ["O", "4e", 0.3077, 0.1467, 0.1236], ["O", "4e", 0.4019, 0.6547, 0.4598], ["O", "4e", 0.4875, 0.5911, 0.8418]], "relaxed_in": "r²SCAN", "starting_structure": "a calculated one from the Materials Project"}, "ground_state": {"method": "r²SCAN", "program": "dft", "energy_above_hull_meV_per_atom": 10, "magnetic_order": "none"}, "notes_on_the_results": {"notes": ["The remaining notes are on the crystal's structure and ground state.", "The crystal lies 10 meV per atom above another structure of this formula, one built by analogy with a form of TiAs₂O₇, in space group P2_1/c too but with its atoms arranged differently."]}, "run_times": {"this_property": ["r²SCAN single point with electric field gradients (40 atoms, 72 k-points): 21 s on 16 vCPUs (Intel Xeon)."]}}